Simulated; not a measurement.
{"formula": "DyCl3", "space_group": "Cmcm", "property": "surface energy and band edges", "of": {"face": "(0 0 1)", "termination": "Cl, with DyCl at 1.55 Å beneath it as cut"}, "method": {"name": "r²SCAN+rVV10 on a slab, with HSE06 for the band edges that are marked so", "program": "our DFT code", "known_error": "In our tests on ten faces, ionisation energies were on average 0.4 eV off in HSE06 and 0.8 in r²SCAN, and up to 1.1 and 1.7 too low (MgO), and seven faces' affinities 0.3 and 0.4 eV off on average, and up to 0.9 and 1.2; the surface energy is untested."}, "notes": ["Layers, chains or molecules can stay where the learned potential left them, with forces under the limit, so the outer atoms' moves are unsure.", "The cut breaks 9.0 Dy–Cl (2.90 Å) bonds per nm², for the two new faces together.", "The band edges leave out the 4f levels of Dy, which may really lie in the gap and set the ionisation energy or the affinity.", "The slab is bare and stoichiometric. A learned potential (PET-OMat) chose its cut and starting positions, from which r²SCAN+rVV10 relaxed it, with its middle held. A reconstruction may have been missed.", "The remaining notes are on the crystal's structure and ground state.", "Dy is calculated as trivalent, with its 4f electrons held in the core, so their moment and levels are left out. Its PAW file is pslibrary's, regenerated with an added f projector that was set by agreement with VASP.", "The gap in r²SCAN+rVV10 is usually too narrow, but the 4f levels that are left out, above all Pr's and Tb's, can really lie inside a wide gap, and make the real one narrower still."], "values": {"surface_energy_J_per_m2": 0.27, "ionisation_energy_eV": 8.11, "electron_affinity_eV": 4.15, "ionisation_energy_hse06_eV": 8.66, "electron_affinity_hse06_eV": 3.86, "gap_at_face_eV": 3.97, "tensile_surface_stress_averaged_over_directions_N_per_m": 0.9, "outer_atoms_move_out_from_slab_middle_A": {"Cl": 0.08}}, "structure": {"cell": {"a": 3.781, "b": 11.759, "c": 8.444}, "sites": [["Dy", "4c", 0, 0.2427, 0.25], ["Cl", "4c", 0, 0.5848, 0.25], ["Cl", "8f", 0, 0.1477, 0.5664]], "relaxed_in": "r²SCAN+rVV10", "starting_structure": "a measured one from the Crystallography Open Database", "slab": {"atoms": 24, "thickness_A": 25.3, "surface_cell": {"a": 3.78, "b": 6.18, "gamma": 72.2}}}, "ground_state": {"method": "r²SCAN+rVV10", "program": "our DFT code", "energy_above_hull_meV_per_atom": 0, "magnetic_order_without_4f_moments": "none"}, "run_times": {"this_property": ["The learned potential PET-OMat, first guess at the structure, which DFT may not use (8 atoms): 9 s on 4 vCPUs (Intel Xeon).", "The learned potential PET-OMat, screening and relaxations of candidate slabs, 3 runs (at most 128 atoms): from 31 s (1 face) to 2.2 min (13 faces) on 16 vCPUs, summing to 3.7 min.", "Our DFT code, r²SCAN+rVV10 relaxation in a fixed cell, 6 runs (cell with vacuum): from 10 s (24 atoms, 15 k-points, 4 steps) to 36 s (32 atoms, 10 k-points, 2 steps) on 16 vCPUs, summing to 1.8 min.", "Our DFT code, r²SCAN+rVV10 single point, 7 runs: from 6 s (8 atoms, 108 k-points) to 36 s (24 atoms, 8 k-points, cell with vacuum) on 4 vCPUs (Intel Xeon), summing to 2.2 min.", "Our DFT code, r²SCAN+rVV10 single point, 5 runs (cell with vacuum): from 5 s (16 atoms, 36 k-points) to 15 s (40 atoms, 12 k-points) on 16 vCPUs (AMD EPYC), summing to 43 s.", "Our DFT code, r²SCAN+rVV10 single point with band energies, 3 runs (cell with vacuum): from 16 s (24 atoms, 36 k-points, bands at 32 k-points) to 32 s (40 atoms, 12 k-points, bands at 24 k-points) on 16 vCPUs (AMD EPYC), summing to 66 s.", "Our DFT code, r²SCAN+rVV10 single point with band energies, 2 runs (8 atoms, bands at 1 k-point): 7 s (45 k-points) and 8 s (48 k-points) on 4 vCPUs (Intel Xeon).", "Our DFT code, HSE06 single point with band energies (8 atoms, 45 k-points, bands at 1 k-point): 27 s on 16 vCPUs (AMD EPYC).", "Our DFT code, HSE06 single point, 3 runs (8 k-points, cell with vacuum): from 85 s (16 atoms) to 8.9 min (24 atoms) on 16 vCPUs (AMD EPYC), summing to 14 min.", "Together these used 5.9 vCPU-hours.", "These runs were for 3 cuts of its faces together."]}}